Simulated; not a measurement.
{"formula": "Ba2EuCu3O7", "space_group": "Pmmm", "property": "electric field gradients and quadrupole couplings", "method": {"name": "r²SCAN", "program": "dft", "known_error": "In our tests on 74 crystals, none a known magnet or with a U, 83 quadrupole couplings lay typically 10% from the measured ones, but small ones can be far off, and in four salts with nearly degenerate d orbitals Fe's Mössbauer splittings were mostly 1.6 to 3 times too large."}, "notes": ["The gradients are for atoms at rest. Vzz is the tensor's principal value of largest size. A coupling is the size of eQVzz/h, for the isotope's tabulated quadrupole moment Q (Stone, IAEA, INDC(NDS)-0833, 2021). A site's number counts its element's sites in the structure's order.", "Spin–orbit coupling is left out, which can move the gradients at and beside Eu. In our tests it moved some heavy elements' by next to nothing, and Bi's in Bi₂Se₃ by over half.", "The gradients are those of the magnetic state, whose order, uneven filling of the orbitals or slight distortion can give a site a gradient or an asymmetry that the structure's symmetry forbids. Where it makes a site's atoms differ, the largest is given. An NQR line leaves out the hyperfine field of that order, which would split it.", "The remaining notes are on the crystal's structure and ground state.", "r²SCAN puts Eu's filled 4f levels too high, which narrows the gap of a compound of divalent Eu or closes it, and its volume can be 5% too small. It also binds trivalent Eu too weakly, by about 0.6 eV for each Eu atom beyond its usual error, in our test against measurement. r²SCAN binds monovalent Cu in oxides too weakly against divalent Cu and the metal, by about 0.1 eV for each Cu atom in our test against measurement. So it makes Cu₂O unstable against CuO and Cu, though the real one is stable.", "Without a U, r²SCAN can turn an insulating oxide or halide with moments into a metal.", "r²SCAN can give a metal moments that are too large, or that the real one lacks, and can choose the wrong order."], "caution": "Some of these results are doubtful; see the notes after them.", "values": {"sites": {"Ba": {"Vzz_1e21_V_per_m2": -10.2, "asymmetry": 0.93, "isotope": "137Ba", "quadrupole_coupling_size_MHz": 58.2, "highest_NQR_line_MHz": 33.0}, "Eu": {"Vzz_1e21_V_per_m2": null}, "Cu1": {"Vzz_1e21_V_per_m2": 6.97, "asymmetry": 0.65, "Vzz_axis": "along b (towards a neighbouring O)", "isotope": "63Cu", "quadrupole_coupling_size_MHz": 37.1, "highest_NQR_line_MHz": 19.8}, "Cu2": {"Vzz_1e21_V_per_m2": -8.28, "asymmetry": 0.02, "Vzz_axis": "along c", "isotope": "63Cu", "quadrupole_coupling_size_MHz": 44.1, "highest_NQR_line_MHz": 22.0}, "O1": {"Vzz_1e21_V_per_m2": 18.9, "asymmetry": 0.42, "isotope": "17O", "quadrupole_coupling_size_MHz": 11.7, "highest_NQR_line_MHz": 3.4}, "O2": {"Vzz_1e21_V_per_m2": 11.6, "asymmetry": 0.26, "isotope": "17O", "quadrupole_coupling_size_MHz": 7.2, "highest_NQR_line_MHz": 2.13}, "O3": {"Vzz_1e21_V_per_m2": 11.7, "asymmetry": 0.26, "isotope": "17O", "quadrupole_coupling_size_MHz": 7.21, "highest_NQR_line_MHz": 2.14}, "O4": {"Vzz_1e21_V_per_m2": 12.9, "asymmetry": 0.29, "isotope": "17O", "quadrupole_coupling_size_MHz": 7.99, "highest_NQR_line_MHz": 2.36}}}, "structure": {"cell": {"a": 3.841, "b": 3.882, "c": 11.678}, "sites": [["Ba", "2q", 0, 0, 0.319], ["Eu", "1a", 0, 0, 0], ["Cu", "1h", 0.5, 0.5, 0.5], ["Cu", "2t", 0.5, 0.5, 0.1484], ["O", "1d", 0.5, 0, 0.5], ["O", "2r", 0, 0.5, 0.1269], ["O", "2s", 0.5, 0, 0.1265], ["O", "2t", 0.5, 0.5, 0.3419]], "relaxed_in": "r²SCAN", "starting_structure": "a calculated one from the Materials Project"}, "ground_state": {"method": "r²SCAN", "program": "dft", "energy_above_hull_meV_per_atom": 1, "magnetic_order": "antiferromagnetic"}, "notes_on_the_results": {"notes": ["In 10²¹ V/m², Vzz comes out as −7.71 (asymmetry 0.32) at Eu. That isn't given as a value, since the f shell isn't half full, and this calculation can't be relied on for which of its orbitals are filled.", "By Löwdin's projections, Cu1's d orbitals hold 9.26 electrons, and dxy + dx²−y² − (dxz + dyz)/2 − dz² is +0.22, with z along the axis of Vzz; Cu2's d orbitals hold 9.30 electrons, and dxy + dx²−y² − (dxz + dyz)/2 − dz² is −0.46, with z along the axis of Vzz. These counts move charge from anions to cations, so they compare only between sites with like neighbours, and to about 0.03 electron. A positive imbalance makes Vzz more positive, but uneven p orbitals, which aren't counted, often outweigh it.", "At Ba, O1, O2, O3 and O4, a coarser mesh of k-points may change the gradient by up to a quarter, or by 0.04 × 10²¹ V/m² where it is small.", "Where the asymmetry is near 1, Vzz's sign and axis say little.", "The remaining notes are on the crystal's structure and ground state.", "Its Eu has a moment of about 6 μB, which marks it as trivalent, or nearly so. The real trivalent ion has no moment in its ground state, since its orbital moment, which is left out here, cancels its spin. r²SCAN also puts its one empty majority-spin 4f level at or just above the Fermi level, which closes any real gap or makes it far too narrow."]}, "run_times": {"this_property": ["r²SCAN single point with electric field gradients, 2 runs (26 atoms, spin-polarised): 77 s (144 k-points) and 2.1 min (384 k-points) on 16 vCPUs (AMD EPYC).", "r²SCAN single point (26 atoms, 243 k-points, spin-polarised): 86 s on 16 vCPUs (AMD EPYC).", "Together these used 77 vCPU-minutes."]}}